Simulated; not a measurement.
{"series": "dissociative adsorption, as the cover of the other sites changes (reaction: Si₃H₈(g) → SiH(SiH₃)₂* + H*; crystal: Si; face: (001)-2×1 with rebonded SB steps; at the two atoms of the upper terrace's last dimer (bare Si and bare Si))", "what_changes": "the cover of the other sites", "about": "These values are gathered from the members' own records, and the series may have further members that aren't given here. A pair of members is compared in the methods that have both. The methods disagree on it if two put it in opposite orders, each by more than any stated margin, and it's otherwise too close to tell if one is within that margin. Signs are counted likewise. A percentage is null where the mean size is within the margin. Agreement between methods doesn't show that they're right.", "quantities": [{"quantity": "the barrier from the lowest earlier minimum on the surface to the saddle, in eV"}, {"quantity": "the largest rise on the whole way from the reactants to the products, any desorption included, in eV"}, {"quantity": "the saddle's energy from the gas, in eV"}, {"quantity": "the adsorption energy, in eV", "methods_and_checks": [{"for": ["H"], "about": "Plane-wave PAW DFT on slabs in the DFT code, with no zero-point terms. A learned potential proposed the structures, r²SCAN+rVV10 converged them, and any other method is a single point on those. This sort of step missed our check against measurements. Against 3 measured activation energies of hydrides' and HCl's sticking on Si(001) and Ge(001), with zero-point terms added and the lowest of our mechanisms for each, r²SCAN+rVV10 was off by 0.33 eV on average (98% of their mean size), and too low in each. On the same structures the error was 0.26 eV (77%) in HSE06-D3(BJ), 0.21 eV (62%) in rev-vdW-DF2, 0.19 eV (57%) in RPBE. An apparent activation energy of sticking is only a rough measure of the saddle's energy from the gas. RPBE has no dispersion term, so can put a state that dispersion binds, as it does a large adsorbed molecule, far too high. The methods' agreement is therefore also counted without it. A value “on a cluster” is a hybrid's on the slab, corrected to the named method on a cluster that is cut from it, and so isn't independent of that hybrid's."}, {"for": ["none"], "about": "Plane-wave PAW DFT on slabs in the DFT code, with no zero-point terms. A learned potential proposed the structures, r²SCAN+rVV10 converged them, and any other method is a single point on those. This sort of step missed our check against measurements. Against 3 measured activation energies of hydrides' and HCl's sticking on Si(001) and Ge(001), with zero-point terms added and the lowest of our mechanisms for each, r²SCAN+rVV10 was off by 0.33 eV on average (98% of their mean size), and too low in each. On the same structures the error was 0.26 eV (77%) in HSE06-D3(BJ), 0.21 eV (62%) in rev-vdW-DF2, 0.19 eV (57%) in RPBE. An apparent activation energy of sticking is only a rough measure of the saddle's energy from the gas. RPBE has no dispersion term, so can put a state that dispersion binds, as it does a large adsorbed molecule, far too high. The methods' agreement is therefore also counted without it."}], "members": [{"member": "H", "r²SCAN+rVV10": -0.45, "CCSD(T) on a cluster": -0.47, "HSE06-D3(BJ)": -0.7, "rev-vdW-DF2": -0.52, "RPBE": 0.34, "ωB97M-V on a cluster": -0.6}, {"member": "none", "note": "Its own record lists a doubt.", "r²SCAN+rVV10": -0.87, "HSE06-D3(BJ)": -1.14, "rev-vdW-DF2": -0.82, "RPBE": 0.18}], "agreement": {"margin": 0.03, "all methods but CCSD(T) on a cluster and RPBE and ωB97M-V on a cluster": {"on_each_member's_sign": {"agree": 2, "disagree": 0}, "on_each_pair's_order": {"agree": 1, "disagree": 0}}, "all methods": {"on_each_member's_sign": {"agree": 0, "disagree": 2}, "on_each_pair's_order": {"agree": 1, "disagree": 0}}, "HSE06-D3(BJ) against r²SCAN+rVV10": {"on_each_member's_sign": {"agree": 2, "disagree": 0}, "on_each_pair's_order": {"agree": 1, "disagree": 0}, "mean_difference": -0.26, "mean_absolute_difference_as_percent_of_the_mean_size": 39.4, "mean_absolute_difference_in_changes_between_members_as_percent_of_their_mean_size": 4.8}, "rev-vdW-DF2 against r²SCAN+rVV10": {"on_each_member's_sign": {"agree": 2, "disagree": 0}, "on_each_pair's_order": {"agree": 1, "disagree": 0}, "mean_difference": -0.01, "mean_absolute_difference_as_percent_of_the_mean_size": 9.1, "mean_absolute_difference_in_changes_between_members_as_percent_of_their_mean_size": 28.6}, "RPBE against r²SCAN+rVV10": {"on_each_member's_sign": {"agree": 0, "disagree": 2}, "on_each_pair's_order": {"agree": 1, "disagree": 0}, "mean_difference": 0.92, "mean_absolute_difference_as_percent_of_the_mean_size": 139.4, "mean_absolute_difference_in_changes_between_members_as_percent_of_their_mean_size": 61.9}}}, {"quantity": "the reaction energy, in eV", "methods_and_checks": [{"for": ["H"], "about": "Plane-wave PAW DFT on slabs in the DFT code, with no zero-point terms. A learned potential proposed the structures, r²SCAN+rVV10 converged them, and any other method is a single point on those. This sort of step missed our check against measurements. Against 3 measured activation energies of hydrides' and HCl's sticking on Si(001) and Ge(001), with zero-point terms added and the lowest of our mechanisms for each, r²SCAN+rVV10 was off by 0.33 eV on average (98% of their mean size), and too low in each. On the same structures the error was 0.26 eV (77%) in HSE06-D3(BJ), 0.21 eV (62%) in rev-vdW-DF2, 0.19 eV (57%) in RPBE. An apparent activation energy of sticking is only a rough measure of the saddle's energy from the gas. RPBE has no dispersion term, so can put a state that dispersion binds, as it does a large adsorbed molecule, far too high. The methods' agreement is therefore also counted without it. A value “on a cluster” is a hybrid's on the slab, corrected to the named method on a cluster that is cut from it, and so isn't independent of that hybrid's."}, {"for": ["none"], "about": "Plane-wave PAW DFT on slabs in the DFT code, with no zero-point terms. A learned potential proposed the structures, r²SCAN+rVV10 converged them, and any other method is a single point on those. This sort of step missed our check against measurements. Against 3 measured activation energies of hydrides' and HCl's sticking on Si(001) and Ge(001), with zero-point terms added and the lowest of our mechanisms for each, r²SCAN+rVV10 was off by 0.33 eV on average (98% of their mean size), and too low in each. On the same structures the error was 0.26 eV (77%) in HSE06-D3(BJ), 0.21 eV (62%) in rev-vdW-DF2, 0.19 eV (57%) in RPBE. An apparent activation energy of sticking is only a rough measure of the saddle's energy from the gas. RPBE has no dispersion term, so can put a state that dispersion binds, as it does a large adsorbed molecule, far too high. The methods' agreement is therefore also counted without it."}], "members": [{"member": "H", "r²SCAN+rVV10": -2.57, "HSE06-D3(BJ)": -2.77, "rev-vdW-DF2": -2.41, "RPBE": -1.75}, {"member": "none", "note": "Its own record lists a doubt.", "r²SCAN+rVV10": -2.52, "HSE06-D3(BJ)": -2.79, "rev-vdW-DF2": -2.34, "RPBE": -1.58}], "agreement": {"margin": 0.03, "all methods but RPBE": {"on_each_member's_sign": {"agree": 2, "disagree": 0}, "on_each_pair's_order": {"agree": 0, "disagree": 0, "too_close_to_tell": 1}}, "all methods": {"on_each_member's_sign": {"agree": 2, "disagree": 0}, "on_each_pair's_order": {"agree": 0, "disagree": 0, "too_close_to_tell": 1}}, "HSE06-D3(BJ) against r²SCAN+rVV10": {"on_each_member's_sign": {"agree": 2, "disagree": 0}, "on_each_pair's_order": {"agree": 0, "disagree": 0, "too_close_to_tell": 1}, "mean_difference": -0.235, "mean_absolute_difference_as_percent_of_the_mean_size": 9.2, "mean_absolute_difference_in_changes_between_members_as_percent_of_their_mean_size": 140.0}, "rev-vdW-DF2 against r²SCAN+rVV10": {"on_each_member's_sign": {"agree": 2, "disagree": 0}, "on_each_pair's_order": {"agree": 1, "disagree": 0}, "mean_difference": 0.17, "mean_absolute_difference_as_percent_of_the_mean_size": 6.7, "mean_absolute_difference_in_changes_between_members_as_percent_of_their_mean_size": 40.0}, "RPBE against r²SCAN+rVV10": {"on_each_member's_sign": {"agree": 2, "disagree": 0}, "on_each_pair's_order": {"agree": 1, "disagree": 0}, "mean_difference": 0.88, "mean_absolute_difference_as_percent_of_the_mean_size": 34.6, "mean_absolute_difference_in_changes_between_members_as_percent_of_their_mean_size": 240.0}}}]}